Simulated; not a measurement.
{"formula": "CaPtSi", "space_group": "P2_1/c", "property": "Seebeck coefficient against doping and temperature", "of": {"carriers": "holes"}, "method": {"name": "Boltzmann equation at a constant relaxation time, on r²SCAN's bands with spin–orbit coupling", "program": "The DFT code and BoltzTraP2 26.3.1", "known_error": "In our tests on six undoped semimetals at 300 K, it had the wrong sign in four, and missed the measured coefficients by 9 to 177 μV/K. In later tests with the DFT code on ScAs and WSi₂, whose bands overlap by over 1 eV, it had the right signs, and missed their small coefficients by up to 7 μV/K. Our only test on a doped crystal whose bands overlap by over 0.1 eV in r²SCAN was Cu₃SbSe₄, which is really a semiconductor, and there it missed measured coefficients by up to 340 μV/K."}, "notes": ["Each mass is that of one parabolic band with as many holes and the same conductivity or Seebeck coefficient. Those are of the holes alone, and count the undoped crystal's own among them.", "The values without an axis are for grains of all orientations side by side. In so low a symmetry the axes are the conductivity's principal ones, which are found anew at each doping and temperature.", "While one sign of carrier conducts, the coefficient depends on how the relaxation time changes with energy, and not on its length. The second set of values has scattering in proportion to the density of states, which in doped crystals missed measurements by more, nearly always falling short, and sometimes had the wrong sign. Among undoped semimetals it had the measured sign in CoSi, NbP, NbAs, TaAs and ScAs, but on r²SCAN's bands not in Fe₂VAl.", "Doping only moves the Fermi level in the static crystal's bands, which is crude at 10²¹ per cm³. Phonon drag and polarons are left out, and whether the crystal can be so doped or so heated isn't calculated.", "The remaining notes are on the crystal's structure and ground state.", "A real form can lie above another if it is made at high pressure or temperature. DFT can also misrank two forms, as r²SCAN puts rutile above anatase, and hcp Co above bcc."], "caution": "Some of these results are doubtful; see the notes after them.", "structure": {"cell": {"a": 5.935, "b": 5.9, "c": 7.699, "beta": 117.79}, "sites": [["Ca", "4e", 0.2039, 0.1299, 0.3868], ["Pt", "4e", 0.3759, 0.6078, 0.3095], ["Si", "4e", 0.2381, 0.6221, 0.5556]], "relaxed_in": "r²SCAN", "starting_structure": "a calculated one from the Materials Project"}, "values": {"seebeck_coefficient_microvolt_per_K": null}, "ground_state": {"method": "r²SCAN", "program": "dft", "energy_above_hull_meV_per_atom": 23, "magnetic_order": "none"}, "notes_on_the_results": {"notes": ["The interpolation puts a band edge 53 meV beyond every calculated level, which is more than our check allows. So the figures are only a guide, and aren't counted as this crystal's values.", "The undoped crystal's own electrons and holes change the coefficient by 10 μV/K or more up to 10²¹ per cm³ at 300 K, up to 10²¹ at 600 K and up to 10²¹ at 900 K, and the second set's often at heavier doping and lower temperature too. Those values hang on the overlap, and on giving electrons and holes the same relaxation time.", "The bands have an overlap of 0.67 eV, against an overlap of 0.78 eV without spin–orbit coupling. A narrow gap or an overlap can change much with the method, and these results with it.", "Within 0.3 eV of their top, the valence bands have maxima at a point near k = (0.53, 0.27, −0.13) (4 valleys). Here k is in the reciprocal axes of the conventional cell. Valleys with a barrier of under 15 meV between them count as one.", "BoltzTraP2 interpolated the bands from 840 k-points that symmetry leaves distinct, and misses further points in and around the overlap by about 8 meV.", "If the real crystal has a gap, even HSE06 may leave it too narrow or closed, since the structure was relaxed without one, which can move the bonds that set it.", "The undoped values hang on the overlap, and the coefficient above all on the assumption that electrons and holes have the same relaxation time.", "The highest power factor is sought among the dopings of 10¹⁷ to 10²¹ per cm³ that give the coefficient the carriers' own sign, and leave the Fermi level within 0.5 eV of the overlap. At 300, 600 and 900 K it is still rising at one of those limits. At 300, 600 and 900 K its coefficient is under 100 μV/K in size, so the carriers' own conduction of heat would leave a poor thermoelectric.", "The remaining notes are on the crystal's structure and ground state.", "The crystal lies 23 meV per atom above another structure of this formula, one from the Materials Project in space group P2_13."]}, "run_times": {"this_property": ["r²SCAN+SOC single point with band energies, 5 runs (12 atoms, 252 k-points): from 45 s (bands at 53 k-points) to 97 s (bands at 268 k-points) on 16 vCPUs (AMD EPYC), summing to 6.2 min.", "BoltzTraP2, band interpolation and Boltzmann transport (12 atoms, 11 bands, 840 irreducible k-points): 29 s on 4 vCPUs (AMD EPYC).", "BoltzTraP2, band interpolation and search for valleys (12 atoms, 11 bands, 840 irreducible k-points): 23 s on 4 vCPUs (AMD EPYC).", "Together these used 1.7 vCPU-hours."]}}